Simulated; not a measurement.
{"material": "amorphous Mg₀.₅Si₀.₅O₁.₀₉N₀.₂₇ on GaN", "family": "amorphous insulators on GaN and silicon carbide", "design": {"channel": "GaN", "host": "Mg", "guest": "Si", "share": 0.5, "nitrogen": 0.2}, "what": "one cell of amorphous Mg₀.₅Si₀.₅O₁.₀₉N₀.₂₇", "formula": "Mg26N14O57Si26", "method": "Quenched from the melt with the learned potential PET-MAD, which also gave the vibrations, and relaxed with its cell in r²SCAN (our DFT code). The gap with vibrations is from one snapshot, so its difference from the gap at rest is noisy. A gap is at Γ. It passes over one filled level for every 20 anions, and up to as many empty ones that are spread over fewer than ten atoms. The optical permittivity is from r²SCAN in VASP.", "check_against_measurements": {"summary": "Barriers for holes were compared with 18 photoemission values from three groups, mostly of simple oxides on GaN. A change of insulator within one group's values was 0.63 eV off, against 1.03 eV for predicting no change, but among the metal oxides alone it was hardly better than predicting no change. Barriers for electrons failed the same check (1.6 eV off, no better than no change), and oxynitrides, the interface's own dipole and the other properties are unchecked.", "properties": {"barrier for holes": {"bar": "missed, with an error in a change of 0.63 eV, where 0.5 was allowed and predicting no change gives 1.03", "least_change_taken_as_resolved": "0.65 eV"}}, "failed": {"barrier for electrons": "an error in a change of 1.63 eV, against a bar of 0.50 and 1.60 for predicting no change"}}, "known_limit": "Against 12 measured cases on GaN and SiC, ten of this method's conduction edges were within about 0.8 eV, as often high as low. MgO's was about 3 eV too low, and that of an oxide of Al and Ti 1.5 eV too high. So a change in the barrier for electrons between insulators was no better than predicting none.", "caveats": ["By our own rule, a cell is partly crystallised if its cations' strongest Bragg peak is over half a perfect crystal's. Glassy ones have 0.15 to 0.4 of it, and some lie between.", "The hybrid's gaps of these glasses can miss those of real films by about 2 eV either way. Silica's is 9.9 eV against a measured 8.9 (Afanas'ev and Stesmans, 2000), and MgO's barriers on GaN are 2.3 eV for holes and 0.1 for electrons, against a measured 1.2 and 2.8 (Supardan and colleagues, 2019)."], "quench_ps": 14.4, "partly_crystallised": false, "density_g_cm3": 2.648, "optical_permittivity_zz": 2.701, "gap_ev": {"r2scan": 3.932, "hse06": 4.849, "dielectric_dependent_pbe0": 6.645, "dielectric_dependent_pbe0_with_vibrations": 6.607}, "cations": {"Mg": {"anions_around": 4.5, "median_bond_angstrom": 2.05}, "Si": {"anions_around": 3.962, "median_bond_angstrom": 1.652}}, "largest_force_left_ev_angstrom": 0.031, "structure_from_learned_potential": {"lattice_angstrom": [[11.588, 0.0, 0.0], [0.0, 11.588, 0.0], [0.0, 0.0, 11.588]], "sites_fractional": [["O", 0.7345, 0.5187, 0.6163], ["O", 0.1502, 0.2239, 0.179], ["N", 0.9632, 0.0762, 0.1832], ["O", 0.8642, 0.1854, 0.735], ["Mg", 0.9882, 0.4944, 0.347], ["O", 0.3893, 0.1942, 0.9262], ["Mg", 0.2904, 0.901, 0.107], ["O", 0.5903, 0.1789, 0.3413], ["Mg", 0.6442, 0.5692, 0.9939], ["O", 0.3252, 0.6257, 0.2596], ["O", 0.599, 0.2016, 0.9944], ["O", 0.9913, 0.932, 0.9961], ["Si", 0.3406, 0.6161, 0.655], ["N", 0.1348, 0.7475, 0.8709], ["Mg", 0.4997, 0.8041, 0.8639], ["N", 0.4891, 0.4141, 0.9777], ["Mg", 0.7684, 0.0831, 0.6556], ["Mg", 0.7564, 0.2593, 0.0247], ["Mg", 0.4976, 0.4345, 0.3679], ["Mg", 0.1115, 0.9952, 0.8794], ["Si", 0.6713, 0.6173, 0.6912], ["Si", 0.9003, 0.0288, 0.0668], ["Si", 0.1844, 0.1472, 0.4594], ["Mg", 0.5757, 0.2449, 0.6553], ["O", 0.13, 0.687, 0.4222], ["Mg", 0.2692, 0.1981, 0.067], ["Si", 0.8945, 0.8255, 0.9869], ["O", 0.0386, 0.1465, 0.8723], ["Mg", 0.9796, 0.8872, 0.5666], ["O", 0.106, 0.8034, 0.2134], ["N", 0.627, 0.8709, 0.7551], ["Mg", 0.5618, 0.2275, 0.1847], ["O", 0.8122, 0.8986, 0.087], ["N", 0.1795, 0.2438, 0.5714], ["Si", 0.3804, 0.6894, 0.1447], ["O", 0.4349, 0.2164, 0.5724], ["Si", 0.5366, 0.9806, 0.726], ["Mg", 0.4726, 0.4851, 0.8082], ["O", 0.518, 0.804, 0.4137], ["O", 0.2567, 0.0209, 0.9839], ["O", 0.8047, 0.2708, 0.3942], ["O", 0.8313, 0.9263, 0.6463], ["Si", 0.0419, 0.751, 0.3285], ["Si", 0.3438, 0.0653, 0.8808], ["N", 0.4347, 0.992, 0.3502], ["O", 0.8371, 0.8344, 0.8626], ["O", 0.2367, 0.0045, 0.229], ["N", 0.9647, 0.325, 0.2405], ["O", 0.2338, 0.5305, 0.8911], ["O", 0.946, 0.6574, 0.2891], ["O", 0.4807, 0.5948, 0.1002], ["Mg", 0.3347, 0.349, 0.5426], ["Si", 0.5133, 0.6854, 0.4877], ["O", 0.2254, 0.0191, 0.5126], ["O", 0.6128, 0.362, 0.4707], ["O", 0.1088, 0.3762, 0.773], ["O", 0.7325, 0.2839, 0.181], ["O", 0.6361, 0.8914, 0.2349], ["N", 0.3678, 0.6807, 0.7881], ["Si", 0.7656, 0.8418, 0.7377], ["O", 0.5359, 0.3203, 0.7921], ["Si", 0.0916, 0.6265, 0.5448], ["Mg", 0.0835, 0.3877, 0.6053], ["Si", 0.343, 0.083, 0.2771], ["O", 0.0325, 0.4694, 0.9832], ["Si", 0.9042, 0.1819, 0.8656], ["Si", 0.8975, 0.4593, 0.9294], ["Mg", 0.1048, 0.3795, 0.1295], ["O", 0.1353, 0.4908, 0.2591], ["O", 0.3297, 0.4383, 0.3912], ["N", 0.8228, 0.1012, 0.9654], ["O", 0.5801, 0.6846, 0.6096], ["N", 0.2856, 0.7173, 0.0329], ["O", 0.7814, 0.7073, 0.6985], ["O", 0.563, 0.5818, 0.412], ["Si", 0.5033, 0.8777, 0.289], ["O", 0.604, 0.8854, 0.9995], ["Mg", 0.5094, 0.0971, 0.469], ["Mg", 0.8381, 0.6132, 0.1615], ["Mg", 0.3604, 0.898, 0.4879], ["Si", 0.6729, 0.8391, 0.1097], ["O", 0.0009, 0.8682, 0.398], ["N", 0.0024, 0.5128, 0.5246], ["O", 0.1935, 0.3245, 0.9806], ["Mg", 0.8968, 0.5775, 0.658], ["Si", 0.2613, 0.6713, 0.8918], ["O", 0.8041, 0.477, 0.3018], ["Mg", 0.3236, 0.1045, 0.6285], ["O", 0.8936, 0.52, 0.8099], ["N", 0.447, 0.9756, 0.8425], ["Mg", 0.6404, 0.0399, 0.923], ["O", 0.3166, 0.4339, 0.1537], ["O", 0.4608, 0.9843, 0.6047], ["O", 0.0644, 0.9229, 0.7293], ["Mg", 0.1345, 0.2107, 0.7488], ["Si", 0.5051, 0.2804, 0.9218], ["O", 0.2062, 0.5855, 0.6196], ["Mg", 0.0768, 0.9697, 0.2773], ["O", 0.9374, 0.7076, 0.04], ["N", 0.4272, 0.8189, 0.1824], ["Si", 0.2717, 0.4962, 0.2769], ["O", 0.6151, 0.59, 0.818], ["O", 0.8004, 0.4963, 0.0255], ["Si", 0.0787, 0.7871, 0.7483], ["O", 0.5262, 0.3945, 0.2102], ["Si", 0.1452, 0.4232, 0.8991], ["O", 0.6186, 0.0961, 0.7465], ["Si", 0.6739, 0.2422, 0.4306], ["O", 0.2944, 0.1775, 0.3727], ["Mg", 0.7127, 0.4987, 0.4513], ["N", 0.023, 0.724, 0.6332], ["O", 0.4008, 0.4884, 0.6496], ["Si", 0.8241, 0.3383, 0.2695], ["Mg", 0.1052, 0.7223, 0.0619], ["O", 0.0697, 0.133, 0.3731], ["O", 0.6727, 0.1554, 0.5405], ["O", 0.3793, 0.6999, 0.5409], ["Si", 0.4503, 0.4531, 0.1098], ["O", 0.7003, 0.7024, 0.1021], ["O", 0.2516, 0.0932, 0.7778], ["O", 0.8786, 0.3152, 0.9224], ["O", 0.4029, 0.1535, 0.1709], ["Si", 0.0306, 0.193, 0.2424]]}, "structure_after_r2scan": {"lattice_angstrom": [[11.803, -0.019, -0.017], [-0.019, 11.57, 0.002], [-0.017, 0.002, 11.344]], "sites_fractional": [["O", 0.7367, 0.5168, 0.6136], ["O", 0.1465, 0.2233, 0.1751], ["N", 0.9619, 0.0762, 0.1846], ["O", 0.8684, 0.1866, 0.7285], ["Mg", 0.991, 0.4941, 0.3464], ["O", 0.3898, 0.1942, 0.9212], ["Mg", 0.289, 0.897, 0.1093], ["O", 0.5928, 0.1764, 0.3362], ["Mg", 0.6493, 0.5696, 0.9977], ["O", 0.3268, 0.6273, 0.2656], ["O", 0.5978, 0.2017, 0.9934], ["O", 0.9887, 0.9326, 0.9939], ["Si", 0.3405, 0.6185, 0.6574], ["N", 0.1428, 0.7604, 0.8694], ["Mg", 0.5024, 0.8035, 0.8671], ["N", 0.485, 0.4113, 0.9785], ["Mg", 0.766, 0.0836, 0.6572], ["Mg", 0.7551, 0.259, 0.0195], ["Mg", 0.4925, 0.4277, 0.3764], ["Mg", 0.1144, 0.9928, 0.8787], ["Si", 0.6738, 0.6142, 0.6909], ["Si", 0.9003, 0.0293, 0.0652], ["Si", 0.1856, 0.1447, 0.4596], ["Mg", 0.5749, 0.2488, 0.6494], ["O", 0.1301, 0.6896, 0.4244], ["Mg", 0.2688, 0.2014, 0.0657], ["Si", 0.8944, 0.8252, 0.9869], ["O", 0.0388, 0.1451, 0.8732], ["Mg", 0.9718, 0.8873, 0.5663], ["O", 0.1066, 0.8046, 0.2126], ["N", 0.6259, 0.8704, 0.7536], ["Mg", 0.5602, 0.2291, 0.18], ["O", 0.814, 0.8981, 0.0894], ["N", 0.1793, 0.2404, 0.5742], ["Si", 0.3808, 0.6894, 0.1473], ["O", 0.4332, 0.2192, 0.5699], ["Si", 0.5367, 0.9804, 0.7267], ["Mg", 0.4746, 0.4881, 0.809], ["O", 0.5217, 0.8045, 0.4153], ["O", 0.2586, 0.0205, 0.9867], ["O", 0.8048, 0.2694, 0.3941], ["O", 0.8264, 0.9271, 0.6442], ["Si", 0.0429, 0.7515, 0.329], ["Si", 0.3456, 0.0619, 0.8821], ["N", 0.4354, 0.9926, 0.3487], ["O", 0.8343, 0.8328, 0.8619], ["O", 0.2376, 0.003, 0.2309], ["N", 0.9651, 0.326, 0.2413], ["O", 0.2226, 0.5382, 0.8883], ["O", 0.95, 0.6561, 0.2886], ["O", 0.4793, 0.5951, 0.1011], ["Mg", 0.3261, 0.3494, 0.5496], ["Si", 0.5124, 0.6841, 0.4875], ["O", 0.2284, 0.0162, 0.5108], ["O", 0.6153, 0.3582, 0.4714], ["O", 0.1035, 0.3768, 0.7702], ["O", 0.7333, 0.2876, 0.1784], ["O", 0.6376, 0.893, 0.2378], ["N", 0.3722, 0.6799, 0.7935], ["Si", 0.7619, 0.8415, 0.7359], ["O", 0.5385, 0.3236, 0.7895], ["Si", 0.0926, 0.6256, 0.5482], ["Mg", 0.0659, 0.3713, 0.602], ["Si", 0.3428, 0.0827, 0.2763], ["O", 0.031, 0.4674, 0.985], ["Si", 0.9072, 0.1816, 0.8626], ["Si", 0.8984, 0.4586, 0.9297], ["Mg", 0.1052, 0.3801, 0.13], ["O", 0.1381, 0.4918, 0.2607], ["O", 0.3275, 0.4381, 0.3965], ["N", 0.8233, 0.1013, 0.9618], ["O", 0.578, 0.6776, 0.612], ["N", 0.2832, 0.716, 0.0378], ["O", 0.7789, 0.7078, 0.6934], ["O", 0.5579, 0.5785, 0.4105], ["Si", 0.5056, 0.8791, 0.2886], ["O", 0.6093, 0.8851, 0.0003], ["Mg", 0.5107, 0.0974, 0.4678], ["Mg", 0.841, 0.6124, 0.1627], ["Mg", 0.3605, 0.8966, 0.4865], ["Si", 0.6772, 0.8392, 0.1122], ["O", 0.999, 0.8685, 0.3968], ["N", 0.0074, 0.5105, 0.5256], ["O", 0.1953, 0.3274, 0.9751], ["Mg", 0.8969, 0.5784, 0.6542], ["Si", 0.2619, 0.6758, 0.893], ["O", 0.8061, 0.4779, 0.3013], ["Mg", 0.3263, 0.1032, 0.6268], ["O", 0.8948, 0.5224, 0.8093], ["N", 0.4485, 0.9738, 0.8451], ["Mg", 0.6407, 0.0396, 0.9237], ["O", 0.3174, 0.4358, 0.1558], ["O", 0.4606, 0.9859, 0.6041], ["O", 0.0594, 0.9257, 0.7251], ["Mg", 0.1435, 0.2125, 0.7575], ["Si", 0.5042, 0.2797, 0.9191], ["O", 0.2071, 0.5998, 0.6264], ["Mg", 0.0782, 0.9707, 0.2774], ["O", 0.9394, 0.7073, 0.0385], ["N", 0.4298, 0.819, 0.1815], ["Si", 0.2721, 0.4981, 0.2804], ["O", 0.6198, 0.5865, 0.8206], ["O", 0.8029, 0.4957, 0.0269], ["Si", 0.0773, 0.7904, 0.7463], ["O", 0.5235, 0.3942, 0.2142], ["Si", 0.1416, 0.427, 0.8966], ["O", 0.6175, 0.0966, 0.7484], ["Si", 0.6759, 0.2391, 0.4272], ["O", 0.2928, 0.1776, 0.3717], ["Mg", 0.7081, 0.4987, 0.4462], ["N", 0.0183, 0.7225, 0.6339], ["O", 0.395, 0.4885, 0.6514], ["Si", 0.8261, 0.3392, 0.268], ["Mg", 0.105, 0.7207, 0.0612], ["O", 0.0713, 0.1328, 0.3741], ["O", 0.6706, 0.152, 0.539], ["O", 0.3813, 0.7004, 0.5404], ["Si", 0.449, 0.4538, 0.1122], ["O", 0.7042, 0.7022, 0.1059], ["O", 0.253, 0.0879, 0.7776], ["O", 0.88, 0.3149, 0.9204], ["O", 0.4008, 0.1556, 0.169], ["Si", 0.0297, 0.1937, 0.2417]]}, "run_times": ["r²SCAN and HSE06 on the channel's crystal in our DFT code (4 atoms): 11 s on 16 vCPUs (Intel Xeon).", "melt, quench and vibrations of the glass with PET-MAD, 6 runs (123 atoms): 3,328 to 4,312 s each on 4 vCPUs (AMD EPYC).", "r²SCAN relaxation of the glass in our DFT code, 6 runs (123 atoms): 94 to 360 s each on 16 vCPUs (AMD EPYC, Intel Xeon).", "levels of the glass in our DFT code, once with HSE06 and twice with dielectric-dependent PBE0, 6 runs (123 atoms): 238 to 524 s each on 16 vCPUs (AMD EPYC, Intel Xeon).", "melt and quench of the insulator on the channel with PET-MAD, 10 runs (309 atoms): 754 to 1,871 s each on 16 vCPUs (AMD EPYC, Intel Xeon).", "r²SCAN relaxation of the stack in our DFT code, 10 runs (399 atoms): 412 to 1,159 s each on 16 vCPUs (AMD EPYC, Intel Xeon)."]}